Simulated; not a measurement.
{"series": "SiCl2OH* → SiClOH* + Cl*, on the clean faces of conductors", "what_changes": "the face", "about": "These values are gathered from the members' own records, and the series may have further members that aren't given here. A pair of members is compared in the methods that have both. The methods disagree on it if two put it in opposite orders, each by more than any stated margin, and it's otherwise too close to tell if one is within that margin. Signs are counted likewise. A percentage is null where the mean size is within the margin. Agreement between methods doesn't show that they're right.", "quantities": [{"quantity": "the reaction's energy, in eV", "methods_and_checks": ["Plane-wave PAW DFT. rev-vdW-DF2 made the structures and vibrations, from starts that learned potentials proposed, and r²SCAN+rVV10, optB88-vdW and RPBE are single points on those structures. optB88-vdW is close kin to rev-vdW-DF2, so their agreement shows little, and RPBE has no dispersion, so it binds large fragments too weakly. A star marks what is adsorbed. Each fragment is alone in its cell on a clean face, where a film that grows is crowded and rough. Energies are electronic, with no zero-point energy unless they say so. Against 9 binding energies of H, O and small molecules on Ru, Rh and Ir, derived from measurements, the mean absolute error was 0.33 eV (29% of the mean size) in rev-vdW-DF2, 0.49 (43%) in r²SCAN+rVV10, 0.33 (29%) in optB88-vdW and 0.29 (25%) in RPBE. In rev-vdW-DF2, all of them were too strong. RPBE's error is mostly that of NH₃ and two alkanes, which it binds too weakly or not at all. In rev-vdW-DF2, 7 differences between them of over 0.2 eV (0.61 on average) were 25% off, and 100% had the right sign. So rev-vdW-DF2 missed our pass mark (0.2 eV and 25%, with differences under 50% off and 85% right in sign). Trends between faces are barely tested. No measured case had a halogen, a precursor or a large ligand, or was on Mo or a compound."], "members": [{"member": "CsCl-type RuSi(110)", "rev-vdW-DF2": 0.41, "r²SCAN+rVV10": 0.5, "optB88-vdW": 0.48, "RPBE": 0.47}, {"member": "Mo₃Si(110)", "rev-vdW-DF2": 0.15, "r²SCAN+rVV10": 0.12, "optB88-vdW": 0.21, "RPBE": 0.23}, {"member": "Mo₅Si₃(110)", "rev-vdW-DF2": -0.48, "r²SCAN+rVV10": -0.46, "optB88-vdW": -0.46, "RPBE": -0.49}, {"member": "hexagonal MoSi₂(10-11)", "rev-vdW-DF2": -0.38, "r²SCAN+rVV10": -0.44, "optB88-vdW": -0.3, "RPBE": -0.21}, {"member": "tetragonal MoSi₂(110)", "rev-vdW-DF2": -0.05, "r²SCAN+rVV10": -0.11, "optB88-vdW": -0.1, "RPBE": -0.34}, {"member": "tetragonal MoSi₂(112)", "rev-vdW-DF2": -0.22, "r²SCAN+rVV10": -0.24, "optB88-vdW": -0.27, "RPBE": -0.43}, {"member": "tetragonal WSi₂(112)", "rev-vdW-DF2": -0.27, "r²SCAN+rVV10": -0.3, "optB88-vdW": -0.31, "RPBE": -0.46}], "agreement": {"margin": 0.05, "all methods but RPBE": {"on_each_member's_sign": {"agree": 6, "disagree": 0, "too_close_to_tell": 1}, "on_each_pair's_order": {"agree": 17, "disagree": 0, "too_close_to_tell": 4}}, "all methods": {"on_each_member's_sign": {"agree": 6, "disagree": 0, "too_close_to_tell": 1}, "on_each_pair's_order": {"agree": 15, "disagree": 3, "too_close_to_tell": 3}}, "r²SCAN+rVV10 against rev-vdW-DF2": {"on_each_member's_sign": {"agree": 6, "disagree": 0, "too_close_to_tell": 1}, "on_each_pair's_order": {"agree": 19, "disagree": 0, "too_close_to_tell": 2}, "mean_difference": -0.0129, "mean_absolute_difference_as_percent_of_the_mean_size": 15.8, "mean_absolute_difference_in_changes_between_members_as_percent_of_their_mean_size": 15.7}, "optB88-vdW against rev-vdW-DF2": {"on_each_member's_sign": {"agree": 6, "disagree": 0, "too_close_to_tell": 1}, "on_each_pair's_order": {"agree": 18, "disagree": 0, "too_close_to_tell": 3}, "mean_difference": 0.0129, "mean_absolute_difference_as_percent_of_the_mean_size": 18.9, "mean_absolute_difference_in_changes_between_members_as_percent_of_their_mean_size": 18.5}, "RPBE against rev-vdW-DF2": {"on_each_member's_sign": {"agree": 6, "disagree": 0, "too_close_to_tell": 1}, "on_each_pair's_order": {"agree": 16, "disagree": 3, "too_close_to_tell": 2}, "mean_difference": -0.0557, "mean_absolute_difference_as_percent_of_the_mean_size": 51.5, "mean_absolute_difference_in_changes_between_members_as_percent_of_their_mean_size": 55.9}}}, {"quantity": "the barrier, as the rise from the reactants to the highest of them, the top and the products, in eV", "methods_and_checks": ["Plane-wave PAW DFT. rev-vdW-DF2 made the structures and vibrations, from starts that learned potentials proposed, and r²SCAN+rVV10, optB88-vdW and RPBE are single points on those structures. optB88-vdW is close kin to rev-vdW-DF2, so their agreement shows little, and RPBE has no dispersion, so it binds large fragments too weakly. A star marks what is adsorbed. Each fragment is alone in its cell on a clean face, where a film that grows is crowded and rough. Energies are electronic, with no zero-point energy unless they say so. Against 15 barriers of small molecules on Ru, Rh, Ir and NiAl, derived from measurements (three are those of functionals that match molecular beams, one of them RPBE), the mean absolute error was 0.41 eV (46% of the mean size) in rev-vdW-DF2, 0.50 (55%) in r²SCAN+rVV10, 0.35 (39%) in optB88-vdW and 0.16 (18%) in RPBE. On average rev-vdW-DF2 put the 7 from the gas 0.56 eV (77%) too low, the 5 splittings on the surface 0.29 eV (31%) too low and the 3 recombinations 0.28 eV (22%) too high. In rev-vdW-DF2, 29 differences between them of over 0.2 eV (0.87 on average) were 58% off, and 86% had the right sign. So rev-vdW-DF2 missed our pass mark (0.2 eV and 25%, with differences under 50% off and 85% right in sign). RPBE met it. Trends between faces are barely tested. No measured case had a halogen, a precursor or a large ligand, or was on Mo or a silicide."], "members": [{"member": "CsCl-type RuSi(110)", "rev-vdW-DF2": 0.63, "r²SCAN+rVV10": 0.71, "optB88-vdW": 0.65, "RPBE": 0.67}, {"member": "Mo₃Si(110)", "rev-vdW-DF2": 0.29, "r²SCAN+rVV10": 0.26, "optB88-vdW": 0.33, "RPBE": 0.33}, {"member": "Mo₅Si₃(110)", "rev-vdW-DF2": 0.51, "r²SCAN+rVV10": 0.58, "optB88-vdW": 0.53, "RPBE": 0.36}, {"member": "hexagonal MoSi₂(10-11)", "rev-vdW-DF2": 0.42, "r²SCAN+rVV10": 0.5, "optB88-vdW": 0.43, "RPBE": 0.47}, {"member": "tetragonal MoSi₂(110)", "note": "The saddle's mode hardly changes the reacting Si–Cl distance, so it's mainly another motion, such as a turn, a slide or an approach to the slab.", "rev-vdW-DF2": 0.06, "r²SCAN+rVV10": 0.02, "optB88-vdW": 0.04, "RPBE": 0.0}, {"member": "tetragonal MoSi₂(112)", "note": "On a rigid slab the saddle has no imaginary mode, so its lowest one is left out of the rates.", "rev-vdW-DF2": 0.18, "r²SCAN+rVV10": 0.22, "optB88-vdW": 0.17, "RPBE": 0.14}, {"member": "tetragonal WSi₂(112)", "note": "The saddle's mode hardly changes the reacting Si–Cl distance, so it's mainly another motion, such as a turn, a slide or an approach to the slab.", "rev-vdW-DF2": 0.28, "r²SCAN+rVV10": 0.33, "optB88-vdW": 0.28, "RPBE": 0.27}], "agreement": {"margin": 0.05, "all methods but RPBE": {"on_each_member's_sign": {"agree": 6, "disagree": 0, "too_close_to_tell": 1}, "on_each_pair's_order": {"agree": 19, "disagree": 0, "too_close_to_tell": 2}}, "all methods": {"on_each_member's_sign": {"agree": 6, "disagree": 0, "too_close_to_tell": 1}, "on_each_pair's_order": {"agree": 17, "disagree": 2, "too_close_to_tell": 2}}, "r²SCAN+rVV10 against rev-vdW-DF2": {"on_each_member's_sign": {"agree": 6, "disagree": 0, "too_close_to_tell": 1}, "on_each_pair's_order": {"agree": 19, "disagree": 0, "too_close_to_tell": 2}, "mean_difference": 0.0357, "mean_absolute_difference_as_percent_of_the_mean_size": 16.5, "mean_absolute_difference_in_changes_between_members_as_percent_of_their_mean_size": 24.3}, "optB88-vdW against rev-vdW-DF2": {"on_each_member's_sign": {"agree": 6, "disagree": 0, "too_close_to_tell": 1}, "on_each_pair's_order": {"agree": 20, "disagree": 0, "too_close_to_tell": 1}, "mean_difference": 0.00857, "mean_absolute_difference_as_percent_of_the_mean_size": 5.1, "mean_absolute_difference_in_changes_between_members_as_percent_of_their_mean_size": 10.4}, "RPBE against rev-vdW-DF2": {"on_each_member's_sign": {"agree": 6, "disagree": 0, "too_close_to_tell": 1}, "on_each_pair's_order": {"agree": 18, "disagree": 1, "too_close_to_tell": 2}, "mean_difference": -0.0186, "mean_absolute_difference_as_percent_of_the_mean_size": 16.5, "mean_absolute_difference_in_changes_between_members_as_percent_of_their_mean_size": 35.1}}}]}